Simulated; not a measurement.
{"fragment": "F2", "formula": "F2", "face": "Mo(111)", "about": "Part of a network of reactions for the thermal atomic layer deposition of Mo on itself. The slab was cut from the crystal at rev-vdW-DF2's lattice (a = 3.149 Å), and is 9.7 Å thick, with its lowest 50% of atoms held. In rev-vdW-DF2 its surface energy is 8% above that of the lowest face that was tried, (110). In rev-vdW-DF2's tests of this slab with Cl, CO and an adatom, a finer k-mesh than the energies' moved an energy of adsorption by up to 0.03 eV (1.5%), a wider cell (where the site was the same) by 0.010 eV (0.6%), and more held layers by 0.06 eV (3.7%), where the percentages are of those energies' mean size.", "method": "Plane-wave PAW DFT. rev-vdW-DF2 made the structures and vibrations, from starts that learned potentials proposed, and r²SCAN+rVV10, optB88-vdW and RPBE are single points on those structures. optB88-vdW is close kin to rev-vdW-DF2, so their agreement shows little, and RPBE has no dispersion, so it binds large fragments too weakly. A star marks what is adsorbed. Each fragment is alone in its cell on a clean face, where a film that grows is crowded and rough. Energies are electronic, with no zero-point energy unless they say so. The slab is Mo84, with its lowest 42 atoms held, in a cell of 1.20 nm² by 27.5 Å, with a dipole correction. Its k-mesh is 2×2 shifted for structures and 3×3 shifted for energies, which are extrapolated from a Gaussian smearing of 0.2 eV. Each energy had a search for lower electronic states. rev-vdW-DF2's also tested for a magnet, and the other methods have spin only where it found one. Free molecules and solids were relaxed in rev-vdW-DF2 too, in cells and meshes of their own, and each method has one cutoff for them and the slab. Atoms count as bonded within 1.22 times the sum of their covalent radii plus 0.1 Å, and hollows of different stacking aren't told apart. Wavenumbers are with the slab held still, so by the reduced mass the stretch of a bond to one of its atoms is too low, by up to about half where that atom is much the lighter.", "search": "The learned potential PET-MAD relaxed 40 starts, which were made by docking it at random sites. Another learned potential relaxed 48 more starts. DFT relaxed 1 of the proposed structures.", "known_errors": ["Against 9 binding energies of H, O and small molecules on Ru, Rh and Ir, derived from measurements, the mean absolute error was 0.33 eV (29% of the mean size) in rev-vdW-DF2, 0.49 (43%) in r²SCAN+rVV10, 0.33 (29%) in optB88-vdW and 0.29 (25%) in RPBE. In rev-vdW-DF2, all of them were too strong. RPBE's error is mostly that of NH₃ and two alkanes, which it binds too weakly or not at all. In rev-vdW-DF2, 7 differences between them of over 0.2 eV (0.61 on average) were 25% off, and 100% had the right sign. So rev-vdW-DF2 missed our pass mark (0.2 eV and 25%, with differences under 50% off and 85% right in sign). Trends between faces are barely tested. No measured case had a halogen, a precursor or a large ligand, or was on Mo or a compound.", "A random 75 early fragments were searched again, about three times as hard and from another seed. In rev-vdW-DF2 that found a state over 0.1 eV lower (3% of a mean formation energy) in 6 of them, by at most 0.8 eV. The larger ones among them had had about 50 to 65 starts on PET-MAD, where later ones have 112."], "first_starts_that_became_something_else_on_PET-MAD": {"2 F*": 40}, "outcome": "No minimum was found in which it stays whole. In rev-vdW-DF2 the lowest of its starts relaxed to 2 F*.", "run_times": ["a search for a fragment's poses with the learned potential PET-MAD (86 atoms): 226 s on 16 vCPUs (Intel Xeon).", "relaxations with a learned potential, and not DFT (86 atoms): 9 s on one shared H100.", "rev-vdW-DF2 relaxation of a slab, 2 runs (84 to 86 atoms): 71 to 458 s each on 16 vCPUs (AMD EPYC, Intel Xeon).", "rev-vdW-DF2 single point on a slab, with a search for lower electronic states, 2 runs (84 atoms): 73 to 595 s each on 16 vCPUs (AMD EPYC, Intel Xeon).", "r²SCAN+rVV10 single point on a slab, with a search for lower electronic states (84 atoms): 220 s on 16 vCPUs (AMD EPYC).", "optB88-vdW single point on a slab, with a search for lower electronic states (84 atoms): 70 s on 16 vCPUs (AMD EPYC).", "RPBE single point on a slab, with a search for lower electronic states (84 atoms): 80 s on 16 vCPUs (AMD EPYC)."]}